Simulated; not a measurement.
{"formula": "NiRhAs", "space_group": "P4/nmm", "property": "Raman spectrum", "method": {"name": "harmonic modes at Γ, from force constants by perturbation theory in r²SCAN", "program": "The DFT code, with our own scripts for the modes and their symmetries", "known_error": "In our tests on 8 metals, half of 23 measured Raman lines were met within 2.1%, but three were 13 to 15% off."}, "notes": ["Only a few kinds of bond are examined in naming a mode's motion, so it may also stretch others.", "The lines' areas aren't calculated.", "The k-points can move a metal's low modes far: in our tests a denser mesh raised one by half in one metal, and made a large imaginary one real in another."], "caution": "Some of these results are doubtful; see the notes after them.", "structure": {"origin_choice": 2, "cell": {"a": 3.586, "c": 6.105}, "sites": [["Ni", "2a", 0.75, 0.25, 0], ["Rh", "2c", 0.25, 0.25, 0.3618], ["As", "2c", 0.25, 0.25, 0.7493]], "relaxed_in": "r²SCAN", "starting_structure": "a measured one from the Crystallography Open Database"}, "values": {"lines_allowed_by_symmetry": 6, "strongest_line_cm-1": null, "strongest_line_percent_of_area": null, "strongest_line_efficiency_1e-9_per_cm_per_sr": null, "total_efficiency_1e-9_per_cm_per_sr": null, "lines": [{"frequency_cm-1": 126, "symmetry": "Eg", "kinetic_energy_and_motion": "Rh 72%, As 28%"}, {"frequency_cm-1": 155, "symmetry": "Eg", "kinetic_energy_and_motion": "As 61%, Rh 25%; stretches Rh–As"}, {"frequency_cm-1": 166, "symmetry": "B1g", "kinetic_energy_and_motion": "Ni 100%; stretches Ni–As"}, {"frequency_cm-1": 185, "symmetry": "A1g", "kinetic_energy_and_motion": "Rh 93%"}, {"frequency_cm-1": 287, "symmetry": "Eg", "kinetic_energy_and_motion": "Ni 86%; stretches Ni–As"}, {"frequency_cm-1": 294, "symmetry": "A1g", "kinetic_energy_and_motion": "As 93%; stretches Rh–As and Ni–As"}], "optical_modes_by_where_symmetry_allows_them": {"Raman": "2A1g + B1g + 3Eg", "infrared": "2A2u + 2Eu"}}, "ground_state": {"method": "r²SCAN", "program": "dft", "energy_above_hull_meV_per_atom": 0, "magnetic_order": "none"}, "notes_on_the_results": {"notes": ["In r²SCAN the crystal has no gap, so any laser would be in resonance.", "A separate calculation of its harmonic spectrum, by frozen waves, found no imaginary mode at its own wavevectors."]}, "run_times": {"this_property": ["r²SCAN DFPT Γ-point phonons with their ground state (6 atoms, 1,152 k-points): 4.3 min on 16 vCPUs (AMD EPYC)."]}}